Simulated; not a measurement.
{"formula": "Y2Cu3Au", "space_group": "Fmmm", "property": "plasma frequency and Fermi velocity", "method": {"name": "r²SCAN", "program": "The DFT code and BoltzTraP2 26.3.1", "known_error": "In our tests on 28 metals, its plasma frequencies missed the measured ones by 13% in the median and were mostly too high, most of all in the magnets Fe and FeSn, at 1.7 and 2.6 times the measured."}, "notes": ["BoltzTraP2 interpolated the bands from 2735 irreducible k-points. The sums over the Fermi surface are at 300 K, without spin–orbit coupling. The plasma frequency is Drude's, unscreened. All electrons are taken to have one mean free path λ, which isn't calculated. Correlations that make electrons heavier are left out."], "structure": {"cell": {"a": 7.122, "b": 8.633, "c": 14.931}, "sites": [["Y", "8f", 0.25, 0.25, 0.25], ["Y", "8g", 0.2484, 0, 0], ["Cu", "8i", 0, 0, 0.161], ["Cu", "16m", 0, 0.2419, 0.0807], ["Au", "8i", 0, 0, 0.3331]], "relaxed_in": "r²SCAN", "starting_structure": "a calculated one from the Alexandria database"}, "values": {"plasma_frequency_eV": 4.78, "rms_fermi_velocity_1e5_m_per_s": 5.72, "resistivity_times_mean_free_path_1e-16_ohm_m2": 13.4, "lowest_plasma_frequency_eV": 3.91, "highest_plasma_frequency_eV": 5.32, "resistivity_times_mean_free_path_along_best_axis_1e-16_ohm_m2": 11.6, "resistivity_times_mean_free_path_along_worst_axis_1e-16_ohm_m2": 17.7}, "ground_state": {"method": "r²SCAN", "program": "dft", "energy_above_hull_meV_per_atom": 47, "magnetic_order": "none"}, "notes_on_the_results": {"notes": ["The plasma frequency is 5.32 eV along c, 4.98 along b and 3.91 along a, with a root mean square of 4.78. On their own k-mesh, these sums have 0.51 states per eV and atom at the Fermi level.", "The resistivity times λ is 11.6 × 10⁻¹⁶ Ω m² along c, 12.3 along b and 17.7 along a, with a harmonic mean of 13.4."]}, "run_times": {"this_property": ["r²SCAN single point with band energies, 13 runs (12 atoms, 192 k-points): from 7 s (bands at 65 k-points) to 82 s (bands at 684 k-points) on 16 vCPUs, summing to 7.0 min.", "BoltzTraP2, band interpolation and Boltzmann transport, 5 runs (12 atoms, 8 bands): from 7 s (65 irreducible k-points) to 68 s (2,735 irreducible k-points) on 4 vCPUs (AMD EPYC), summing to 1.8 min.", "Together these used 2.0 vCPU-hours."]}}